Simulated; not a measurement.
{"formula": "TlPbSnBr5", "space_group": "C2/c", "property": "electric field gradients and quadrupole couplings", "method": {"name": "r²SCAN+rVV10", "program": "dft", "known_error": "In our tests on 74 crystals, 83 quadrupole couplings of various elements lay typically 10% from the measured ones, and within 25% four times in five, though small ones can be far off."}, "notes": ["The gradients are for atoms at rest. Vzz is the tensor's principal value of largest size. A coupling is the size of eQVzz/h, for the isotope's tabulated quadrupole moment Q (Stone, IAEA, INDC(NDS)-0833, 2021). A site's number counts its element's sites in the structure's order.", "Spin–orbit coupling is left out, which can move the gradients at and beside Tl, Pb and Sn. In our tests it moved some heavy elements' by next to nothing, and Bi's in Bi₂Se₃ by over half.", "We haven't compared a gradient at Tl and Pb with measurement, so the known error doesn't cover it.", "The remaining notes are on the crystal's structure and ground state.", "Without spin–orbit coupling, the gap in r²SCAN+rVV10 of a halide of Tl or Pb is typically about 10% too narrow.", "With spin–orbit coupling a gap in r²SCAN+rVV10 is usually too narrow, so it needn't be nearer the real one than the gap without."], "caution": "Some of these results are doubtful; see the notes after them.", "structure": {"cell": {"a": 10.666, "b": 11.732, "c": 10.217, "beta": 112.62}, "sites": [["Tl", "4e", 0, 0.0839, 0.25], ["Pb", "4c", 0.25, 0.25, 0], ["Sn", "4e", 0, 0.5069, 0.25], ["Br", "4e", 0, 0.8116, 0.25], ["Br", "8f", 0.0137, 0.3398, 0.0691], ["Br", "8f", 0.2045, 0.0105, 0.0868]], "relaxed_in": "r²SCAN+rVV10", "starting_structure": "a calculated one from the Alexandria database"}, "values": {"sites": {"Tl": {"Vzz_1e21_V_per_m2": 9.27, "asymmetry": 0.23}, "Pb": {"Vzz_1e21_V_per_m2": 12.6, "asymmetry": 0.6}, "Sn": {"Vzz_1e21_V_per_m2": -7.42, "asymmetry": 0.44}, "Br1": {"Vzz_1e21_V_per_m2": 19.1, "asymmetry": 0.87, "Vzz_axis": "at 16° to its shortest bond (to Pb)", "isotope": "79Br", "quadrupole_coupling_size_MHz": 142, "highest_NQR_line_MHz": 79.8}, "Br2": {"Vzz_1e21_V_per_m2": 21.4, "asymmetry": 0.18, "Vzz_axis": "at 13° to its shortest bond (to Sn)", "isotope": "79Br", "quadrupole_coupling_size_MHz": 160, "highest_NQR_line_MHz": 80.4}, "Br3": {"Vzz_1e21_V_per_m2": -7.23, "asymmetry": 0.77, "Vzz_axis": "at 87° to its shortest bond (to Sn)", "isotope": "79Br", "quadrupole_coupling_size_MHz": 54.0, "highest_NQR_line_MHz": 29.6}}}, "ground_state": {"method": "r²SCAN+rVV10", "program": "dft", "energy_above_hull_meV_per_atom": 86, "magnetic_order": "none"}, "notes_on_the_results": {"notes": ["By Löwdin's projections, Br1's p orbital along the axis of Vzz holds 1.67 electrons, and the two across it 1.86 each on average; Br2's p orbital along the axis of Vzz holds 1.62 electrons, and the two across it 1.87 each on average; Br3's p orbital along the axis of Vzz holds 1.85 electrons, and the two across it 1.76 each on average. These counts move charge from anions to cations, so they compare only between sites with like neighbours, and to about 0.03 electron. In our tests such counts followed large changes of a gradient, but not always those of about 10%.", "Where the asymmetry is near 1, Vzz's sign and axis say little."]}, "run_times": {"this_property": ["r²SCAN+rVV10 single point with electric field gradients (16 atoms, 96 k-points): 16 s on 16 vCPUs (Intel Xeon).", "r²SCAN+rVV10 single point (16 atoms, 96 k-points): 24 s on 16 vCPUs (Intel Xeon).", "Together these used 11 vCPU-minutes."]}}